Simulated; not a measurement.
{"formula": "Eu5SiO4Cl6", "space_group": "C2/c", "property": "refractive index and optical absorption", "method": {"name": "r²SCAN by independent particles, moved to HSE06's gap, without excitons, local fields, phonons or spin–orbit coupling", "program": "dft", "known_error": "We have no test on magnets, and in our tests on 54 other crystals with direct gaps over 1.2 eV, it missed the refractive index measured below the gap by 3% on average."}, "notes": ["The onsets share the error of HSE06's gap. In our tests on three rock-salt chalcogenides of divalent europium, HSE06's gap was 1 to 1.5 eV narrower than the measured one, and we have no test on its other compounds.", "The remaining notes are on the crystal's structure and ground state.", "r²SCAN can make the volume of a compound of divalent Eu 5% too small.", "r²SCAN puts europium's filled 4f states too high, so the real gap may be much wider than r²SCAN's.", "r²SCAN can choose the wrong magnetic order, or give one to a crystal that really has none."], "caution": "Some of these results are doubtful; see the notes after them.", "structure": {"cell": {"a": 8.918, "b": 13.93, "c": 11.102, "beta": 103.41}, "sites": [["Eu", "4e", 0, 0.7004, 0.25], ["Eu", "8f", 0.054, 0.1293, 0.4812], ["Eu", "8f", 0.1519, 0.4212, 0.1316], ["Si", "4e", 0, 0.9223, 0.25], ["O", "8f", 0.0818, 0.0187, 0.8744], ["O", "8f", 0.1291, 0.1484, 0.7126], ["Cl", "4c", 0.25, 0.25, 0], ["Cl", "4e", 0, 0.2546, 0.25], ["Cl", "8f", 0.1307, 0.3507, 0.5477], ["Cl", "8f", 0.176, 0.4694, 0.8601]], "relaxed_in": "r²SCAN", "starting_structure": "a measured one from the Crystallography Open Database"}, "values": {"refractive_index_at_long_wavelengths": 1.84, "electronic_permittivity": 3.4, "refractive_index_at_589_nm": 1.89, "refractive_index_at_589_nm_by_polarisation": {"at 37° from a": 1.88, "along b": 1.89, "at 23° from c": 1.9}, "birefringence_at_long_wavelengths": 0.018, "birefringence_at_589_nm": 0.02, "abbe_number": 20, "onset_of_direct_absorption_at_1_per_μm_eV": 3.48, "onset_above_band_gap_eV": 0.36, "onset_of_direct_absorption_at_10_per_μm_eV": 3.68, "direct_absorption_at_589_nm_per_μm": 0, "efficiency_of_an_ideal_solar_cell_0.5_μm_thick_by_direct_absorption_percent": 1.4}, "ground_state": {"method": "r²SCAN", "program": "dft", "energy_above_hull_meV_per_atom": 0, "magnetic_order": "ferromagnetic"}, "notes_on_the_results": {"notes": ["Every transition is moved up by 1.96 eV, which makes the least direct gap 3.12 eV, as in HSE06. That is also its band gap.", "The transition across r²SCAN's least direct gap, at Γ, is forbidden or nearly so: its Kane energy 2|p|²/m is under 0.01 eV. No transition at that point up to 3.0 eV higher has a mean Kane energy of 1 eV.", "Direct absorption that is under 1 per μm, but can still matter in a thick piece, begins at the least direct gap of 3.12 eV.", "The polarisations' onsets lie close together: their spread, from where one reaches 1 per μm to where all do, is 0.05 eV.", "Up to 10 eV, the mean ε₂, smoothed by 0.1 eV, has a peak of 1.6 at 3.9 eV.", "Sunlight (AM1.5G) offers 1.3 mA/cm² above the band gap of 3.12 eV, of which a film 500 nm thick on a mirror, with no reflection at its front, absorbs 0.5. With only the radiative loss of a perfect absorber with that gap, a film's efficiency would be 1.4%. That is as uncertain as the absorption near the edge.", "The shift exceeds the gap that it corrects, so the strength of the absorption near the edge is uncertain. Where that absorption is strong, the index is uncertain too, even at long wavelengths. In a magnet one shift for all transitions is crude, and those within an ion's own shell, which colour many such crystals, are missing. r²SCAN misplaces the f levels of Eu, so the transitions from or to them are unreliable."]}, "run_times": {"this_property": ["HSE06 single point with band energies (32 atoms, 12 k-points, bands at 5 k-points, spin-polarised): 76 s on 32 vCPUs (AMD EPYC).", "r²SCAN single point with independent-particle optics (32 atoms, 72 k-points, 36-point k-mesh for the optics, 437 bands, k·p interpolation between the k-points, spin-polarised): 3.5 min on 16 vCPUs (AMD EPYC).", "r²SCAN single point with independent-particle optics (32 atoms, 72 k-points, 1 k-point for the optics, 165 empty bands, spin-polarised): 3.3 min on 16 vCPUs (AMD EPYC).", "Together these used 2.5 vCPU-hours."]}}